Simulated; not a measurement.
{"formula": "ZnSe", "crystal": "ZnSe", "space_group": "F-43m", "property": "how much a point defect lowers the lattice thermal conductivity", "of": {"defect": "P on Se's site", "site": "4c (0.25, 0.25, 0.25)", "charge": -1, "unpaired_electrons": 0, "guest's_distance_from_that_site_in_r²SCAN_Å": 0.0, "masses_amu": {"P": 31.0, "Se": 79.0}, "1e20_per_cm3_as_percent_of_the_atoms": 0.23}, "series": ["Defects on Se's site in ZnSe, at a charge of −1, as scatterers of heat", "P on Se's site in ZnSe, at each charge, as a scatterer of heat", "P on Se's site in different crystals, at a charge of −1, as a scatterer of heat"], "method": {"programs": "VASP 6.6.1 for the forces, phono3py 4.13 for three-phonon scattering and the Boltzmann equation, FourPhonon 1.3 for four-phonon scattering, and our own scripts for the sum over the three lowest branches, isotope scattering (by Tamura's formula), relaxations, force constants and T-matrix", "steps": ["The defect's spin and starting structure were taken from a separate search of ours in VASP, among several structures. By that search's energies in r²SCAN, set against HSE06's band edges, this is its stable charge for Fermi levels from 0.54 to 2.42 eV above the valence-band top, in a gap of 2.42 eV.", "It was relaxed in r²SCAN in supercells of 64 and 216 sites, and from r²SCAN's structure in HSE06 and in PBEsol in 64, each at that method's own lattice constants, in a uniform background charge. Since one k-point can distort a defect in the small supercell, r²SCAN relaxed it there with 4 symmetric ones, and the force that one alone then leaves was taken out of the other two methods' relaxations. Its distances and stretching constants are given for the large supercell in r²SCAN, and for the small one in the other two.", "In each of those, force constants were calculated for the guest and its first neighbours, and for any far-moved or spin-bearing atoms and their neighbours, by moves of ±0.02 Å, with symmetry used for equivalent atoms. In r²SCAN's small supercell that was done for the nearest 17 atoms, out to about the second neighbours, and every method takes the outer ones' part from there. HSE06 and PBEsol take the change from the small supercell to the large one from r²SCAN. Further out, to about 11 Å, the change in the force constants comes from the defect's strain and the pure crystal's third-order constants.", "Each phonon's rate of scattering is the T-matrix's, which holds to all orders for one defect in an endless crystal (after Mingo and others, 2010). It's averaged over the defect's orientations, multiplied by the concentration, and added to the phonon's other rates. A rate that is given for a frequency is a weighted mean over the phonons within about 12% of it, each scaled to it as the fourth power (or within about 20% and as the square, for the pure crystal's). So near a sharp resonance it can be far from the rate at that very frequency. Mass and bonds interfere, so their separate parts don't add up to the whole. A resonance here is a frequency at which one scattering channel's phase shift rises through an odd multiple of π/2, where that channel scatters as strongly as it can. It may be sharp or very broad, and is counted only if the shift goes on by at least 0.1π before it falls back. The shifts are found with the crystal's spectrum smoothed over about 0.2% of its highest frequency, so a resonance that needs a sharper feature of that spectrum, such as a flat band's edge, isn't counted. In 200 tests on coarser grids of frequencies and wavevectors, 96% gave the same result within 3%. In the others the lowest resonance moved by up to 60%, or was found on only one grid.", "The pure crystal was relaxed in each method, at 0 K and with no thermal expansion. HSE06's was relaxed in r²SCAN with the hybrid's change in the forces and stress added, as found in a supercell of 64 atoms.", "Its harmonic force constants come from moving each atom by ±0.02 Å, in r²SCAN in a supercell of 216 atoms. HSE06's and PBEsol's are those, plus the method's own difference from r²SCAN in 64 atoms. Each supercell has one k-point, away from Γ, and a cutoff of 420 eV. The dipoles' long-range part has VASP's Born charges in PBEsol, and the electronic permittivity in r²SCAN from our DFT code. It's multiplied by 1.04 in HSE06 and 0.86 in PBEsol, as fitted to their distant force constants.", "Its third- and fourth-order constants were fitted to the forces in small, randomly shaken supercells, in r²SCAN and in PBEsol. HSE06 has no fit of its own. It takes r²SCAN's, with the third order multiplied by 0.97, the ratio of the two methods' cubic forces in one shaken supercell.", "The conductivity is the lattice's alone, with three-phonon, four-phonon and natural isotope scattering, and is a mean over directions unless one is named. Relaxation times were summed over a mesh of 29,791 wavevectors, except in the three lowest branches, which our own script summed over 6,000 distinct ones that crowd towards Γ. There the three- and four-phonon rates are interpolated, with the three-phonon ones near Γ calculated on meshes two and four times as fine. For longer waves than were calculated, both are taken to fall as the square of the frequency. What the full solution of the Boltzmann equation adds to the relaxation times' result was taken from a mesh of 9,261 wavevectors, and the tunnelling between branches was added."], "known_error": "This method missed our pass mark against measurements at 300 K. For 11 impurities that give few free carriers, r²SCAN's added thermal resistivity is typically off by a factor of 1.6, either way, where the mark was 1.5. The worst three are off by 2.5 to 3, and the conductivity itself typically by 22%. Of 21 pairs of their samples that differ clearly, 15 are in the right order. A twelfth impurity gave no result. It's much worse for dopants that give free carriers. For five in Si, 3C-SiC and GaN, the measured added resistivity is typically four times r²SCAN's, and can be far more, probably because the carriers' own scattering is left out. So these values aren't those of a crystal with that many free carriers. The change in the force constants is cut off beyond the nearest atoms, in every method alike. Against r²SCAN's own forces for a frozen sound wave, on ten dopants, that put the bonds' part of the scattering off by about 10% in the middle of the acoustic band, and by a typical factor of 1.5 (2.7 at worst) at the lowest frequencies tested, either way. Against published calculations of 12 defects, r²SCAN's added resistivity is within 40% for nine. For three shallow dopants it's about two to four times smaller than theirs, which we haven't explained."}, "results": {"r²SCAN": {"mean_conductivity_at_300_K_without_free_carriers_W_per_m_K": {"pure": 18.6, "1e17 per cm³": 18.6, "1e18 per cm³": 18.6, "1e19 per cm³": 18.4, "1e20 per cm³": 16.6, "1e21 per cm³": 11.3}, "defects_per_cm3_that_lower_it_by": {"a tenth": 8.9e+19, "half": "over 1e21"}, "with_1e20_defects_per_cm3": {"fall_at_300_K_percent": 11, "added_thermal_resistivity_at_300_K_m_K_per_kW": 6.6, "conductivity_at_300_K_with_part_of_the_scattering_W_per_m_K": {"the change of mass alone": 17.7, "the change of the bonds alone": 17.5}, "other_conductivities_W_per_m_K": {"at 200 K": {"pure": 30.1, "with_defects": 25.5}, "at 400 K": {"pure": 13.2, "with_defects": 12.1}, "at 600 K": {"pure": 8.05, "with_defects": 7.65}, "with boundaries that limit free paths to 20 nm, at 300 K": {"pure": 4.23, "with_defects": 3.84}, "with boundaries that limit free paths to 100 nm, at 300 K": {"pure": 8.59, "with_defects": 7.53}, "with boundaries that limit free paths to 1000 nm, at 300 K": {"pure": 14.4, "with_defects": 12.6}}, "below_which_half_of_the_heat_is_carried_by_relaxation_times_at_300_K": {"frequency_THz": {"pure": 1.4}, "free_path_nm": {"pure": 110}}, "mean_scattering_rates_of_phonons_at_300_K_per_ns": {"0.5 THz": {"by_the_defects": 0.011, "by_their_mass_alone": 0.0091, "by_their_bonds_alone": 0.0014, "in_the_pure_crystal": 4.4}, "1 THz": {"by_the_defects": 0.23, "by_their_mass_alone": 0.17, "by_their_bonds_alone": 0.052, "in_the_pure_crystal": 9.2}, "1.5 THz": {"by_the_defects": 1.8, "by_their_mass_alone": 1.0, "by_their_bonds_alone": 1.3, "in_the_pure_crystal": 32}, "2 THz": {"by_the_defects": 16, "by_their_mass_alone": 5.1, "by_their_bonds_alone": 12, "in_the_pure_crystal": 72}}}, "lowest_resonance": {"frequency_THz": 2.9}, "the_guest's_neighbours": [{"to": "4 Zn", "distance_Å": 2.28, "stretching_constant_eV_per_Å2": 7.2}], "Se's_neighbours_in_the_pure_crystal": [{"to": "4 Zn", "distance_Å": 2.45, "stretching_constant_eV_per_Å2": 3.9}], "principal_stiffnesses_against_moving_that_atom_alone_eV_per_Å2": {"P": [13.0, 13.0, 13.0], "Se in the pure crystal": [8.8, 8.8, 8.8]}}, "HSE06": {"mean_conductivity_at_300_K_without_free_carriers_W_per_m_K": {"pure": 17.9, "1e17 per cm³": 17.9, "1e18 per cm³": 17.8, "1e19 per cm³": 17.6, "1e20 per cm³": 15.9, "1e21 per cm³": 10.8}, "defects_per_cm3_that_lower_it_by": {"a tenth": 8.7e+19, "half": "over 1e21"}, "with_1e20_defects_per_cm3": {"fall_at_300_K_percent": 11, "added_thermal_resistivity_at_300_K_m_K_per_kW": 7.0, "conductivity_at_300_K_with_part_of_the_scattering_W_per_m_K": {"the change of mass alone": 16.9, "the change of the bonds alone": 16.7}, "other_conductivities_W_per_m_K": {"at 200 K": {"pure": 29.0, "with_defects": 24.5}, "at 400 K": {"pure": 12.7, "with_defects": 11.7}, "at 600 K": {"pure": 7.69, "with_defects": 7.3}, "with boundaries that limit free paths to 20 nm, at 300 K": {"pure": 4.2, "with_defects": 3.82}, "with boundaries that limit free paths to 100 nm, at 300 K": {"pure": 8.48, "with_defects": 7.43}, "with boundaries that limit free paths to 1000 nm, at 300 K": {"pure": 14.0, "with_defects": 12.2}}, "below_which_half_of_the_heat_is_carried_by_relaxation_times_at_300_K": {"frequency_THz": {"pure": 1.5}, "free_path_nm": {"pure": 100}}, "mean_scattering_rates_of_phonons_at_300_K_per_ns": {"0.5 THz": {"by_the_defects": 0.011, "by_their_mass_alone": 0.0096, "by_their_bonds_alone": 0.0013, "in_the_pure_crystal": 4.5}, "1 THz": {"by_the_defects": 0.24, "by_their_mass_alone": 0.17, "by_their_bonds_alone": 0.055, "in_the_pure_crystal": 9.8}, "1.5 THz": {"by_the_defects": 1.8, "by_their_mass_alone": 1.1, "by_their_bonds_alone": 1.4, "in_the_pure_crystal": 32}, "2 THz": {"by_the_defects": 16, "by_their_mass_alone": 5.1, "by_their_bonds_alone": 12, "in_the_pure_crystal": 69}}}, "lowest_resonance": {"frequency_THz": 2.9}, "the_guest's_neighbours": [{"to": "4 Zn", "distance_Å": 2.3, "stretching_constant_eV_per_Å2": 6.9}], "Se's_neighbours_in_the_pure_crystal": [{"to": "4 Zn", "distance_Å": 2.47, "stretching_constant_eV_per_Å2": 3.8}], "principal_stiffnesses_against_moving_that_atom_alone_eV_per_Å2": {"P": [12.6, 12.6, 12.6], "Se in the pure crystal": [8.6, 8.6, 8.6]}}, "PBEsol": {"mean_conductivity_at_300_K_without_free_carriers_W_per_m_K": {"pure": 18.7, "1e17 per cm³": 18.7, "1e18 per cm³": 18.7, "1e19 per cm³": 18.5, "1e20 per cm³": 17.0, "1e21 per cm³": 11.9}, "defects_per_cm3_that_lower_it_by": {"a tenth": 1.2e+20, "half": "over 1e21"}, "with_1e20_defects_per_cm3": {"fall_at_300_K_percent": 9.0, "added_thermal_resistivity_at_300_K_m_K_per_kW": 5.3, "conductivity_at_300_K_with_part_of_the_scattering_W_per_m_K": {"the change of mass alone": 17.8, "the change of the bonds alone": 17.8}, "other_conductivities_W_per_m_K": {"at 200 K": {"pure": 30.5, "with_defects": 26.6}, "at 400 K": {"pure": 13.2, "with_defects": 12.3}, "at 600 K": {"pure": 7.96, "with_defects": 7.64}, "with boundaries that limit free paths to 20 nm, at 300 K": {"pure": 3.87, "with_defects": 3.56}, "with boundaries that limit free paths to 100 nm, at 300 K": {"pure": 7.84, "with_defects": 7.04}, "with boundaries that limit free paths to 1000 nm, at 300 K": {"pure": 13.8, "with_defects": 12.3}}, "below_which_half_of_the_heat_is_carried_by_relaxation_times_at_300_K": {"frequency_THz": {"pure": 1.2}, "free_path_nm": {"pure": 190}}, "mean_scattering_rates_of_phonons_at_300_K_per_ns": {"0.5 THz": {"by_the_defects": 0.013, "by_their_mass_alone": 0.01, "by_their_bonds_alone": 0.0019, "in_the_pure_crystal": 3.9}, "1 THz": {"by_the_defects": 0.29, "by_their_mass_alone": 0.19, "by_their_bonds_alone": 0.071, "in_the_pure_crystal": 8.0}, "1.5 THz": {"by_the_defects": 2.6, "by_their_mass_alone": 1.4, "by_their_bonds_alone": 2.0, "in_the_pure_crystal": 42}, "2 THz": {"by_the_defects": 24, "by_their_mass_alone": 7.1, "by_their_bonds_alone": 17, "in_the_pure_crystal": 100}}}, "lowest_resonance": {"frequency_THz": 2.8}, "the_guest's_neighbours": [{"to": "4 Zn", "distance_Å": 2.28, "stretching_constant_eV_per_Å2": 7.1}], "Se's_neighbours_in_the_pure_crystal": [{"to": "4 Zn", "distance_Å": 2.44, "stretching_constant_eV_per_Å2": 4.1}], "principal_stiffnesses_against_moving_that_atom_alone_eV_per_Å2": {"P": [12.6, 12.6, 12.6], "Se in the pure crystal": [8.8, 8.8, 8.8]}}}, "agreement": "At 300 K, 1e20 of these defects per cm³ lower the mean conductivity by 11% in r²SCAN, 11% in HSE06 and 9% in PBEsol. So the methods roughly agree on the added resistivity, whose largest value is 1.33 times the smallest. Beside that of the Se that it replaces, the guest's mean stiffness is 47% higher in r²SCAN, 47% higher in HSE06 and 44% higher in PBEsol. In every method the changes of mass and of the bonds scatter about equally. The lowest resonance is at 2.9 THz in r²SCAN, 2.9 THz in HSE06 and 2.8 THz in PBEsol.", "structure": {"host": {"cell_in_Å": {"r²SCAN": {"a": 5.667}, "HSE06": {"a": 5.701}, "PBEsol": {"a": 5.64}}, "sites_in_r²SCAN": [["Zn", "4a", 0.0, 0.0, 0.0], ["Se", "4c", 0.25, 0.25, 0.25]], "starting_structure": "a measured one from the Crystallography Open Database"}, "the_guest's_place_in_r²SCAN_as_fractions_of_the_cell": [0.25, 0.25, 0.25], "nearby_atoms_in_r²SCAN_in_Å_from_the_guest_with_x_along_a_and_y_in_the_plane_of_a_and_b": [["P", 0.0, 0.0, 0.0], ["Zn", -1.32, -1.32, -1.32], ["Zn", 1.32, 1.32, -1.32], ["Zn", 1.32, -1.32, 1.32], ["Zn", -1.32, 1.32, 1.32], ["Se", 2.83, 2.83, -0.02], ["Se", -2.83, -2.83, -0.02], ["Se", -2.83, -0.01, -2.83], ["Se", 0.01, 2.83, -2.83], ["Se", 2.83, -0.01, 2.83], ["Se", 0.01, -2.83, 2.83], ["Se", 2.83, -2.83, 0.01], ["Se", -0.01, -2.83, -2.83], ["Se", 2.83, 0.01, -2.83], ["Se", -2.83, 2.83, 0.01], ["Se", -2.83, 0.01, 2.83], ["Se", -0.01, 2.83, 2.83]]}, "notes": {"on all the methods": ["These values are for this defect alone, spread at random, with no clusters or precipitates. The higher concentrations may be far more than the crystal can dissolve.", "A charged defect comes with free carriers or with other defects that balance its charge, and their own scattering is left out, as is any heat that carriers conduct. For a shallow dopant, the free carriers can scatter more than the dopant does.", "The charge's pull on the ions is included only within the supercell. In 16 tests in r²SCAN, carrying it on to 11 Å by Coulomb's law typically raised the added resistivity by about 10% (from −4 to +21%), so it's probably a little low here, unless other charges screen that pull. The rates at the lowest frequencies typically rose by half, and at most nearly threefold, while some others fell. In 56 more tests it moved the lowest resonance by over 10% in about a tenth, and at most by a factor of two.", "Spin–orbit coupling is left out.", "In r²SCAN, the added resistivity at 1e20 per cm³ changes by 1.6% without the finest mesh of wavevectors, by relaxation times, and by 3.7% if the second neighbours' own force constants come from the strain alone.", "The pure crystal's own force constants and scattering rates were calculated once beforehand, in 722 core-hours, which the runs below leave out.", "VASP prints its BRMIX warning once in a charged cell's first, rough run, since that starts from neutral atoms' density. That one is harmless."]}, "run_times": ["r²SCAN relaxation in VASP, 3 runs (64 to 216 atoms): 321 to 4,186 s each on 32 vCPUs (AMD EPYC, Intel Xeon).", "r²SCAN relaxation in VASP (64 atoms): 203 s on 16 vCPUs (AMD EPYC).", "r²SCAN force constants in VASP, 2 runs (64 atoms): 764 to 1,139 s each on 16 vCPUs (AMD EPYC, Intel Xeon).", "the change in the force constants, and the supercell's stability, 8 runs: 1 to 2 s each on 4 vCPUs (AMD EPYC).", "r²SCAN force constants in VASP, 2 runs (216 atoms): 7,253 to 7,541 s each on 32 vCPUs (AMD EPYC, Intel Xeon).", "the T-matrix, and the Boltzmann equation in phono3py, 3 runs: 305 to 384 s each on 16 vCPUs (AMD EPYC, Intel Xeon).", "the scattering's phase shifts, for any resonances, 3 runs: 68 to 111 s each on 16 vCPUs (AMD EPYC, Intel Xeon).", "HSE06 relaxation in VASP (64 atoms): 659 s on 32 vCPUs (Intel Xeon).", "HSE06 force constants in VASP, 2 runs (64 atoms): 1,296 to 1,716 s each on 32 vCPUs (AMD EPYC, Intel Xeon).", "PBEsol relaxation in VASP (64 atoms): 174 s on 16 vCPUs (AMD EPYC).", "PBEsol force constants in VASP (64 atoms): 728 s on 16 vCPUs (AMD EPYC)."]}